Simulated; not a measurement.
{"formula": "K3NbS4", "space_group": "Pnma", "property": "lattice thermal conductivity", "of": {"temperature_K": 600}, "method": {"name": "the phonons' Boltzmann equation with three-phonon, four-phonon and isotope scattering, and wave-like tunnelling between branches, on forces from r²SCAN+rVV10", "program": "The DFT code, phono3py 4.13 and FourPhonon 1.3, with our own scripts for the force constants", "known_error": "In our tests near 300 K, some in PBEsol, crystals that were too anharmonic for this method or had imaginary modes came out at 0.3 to 4 times the measured value."}, "notes": ["The crystal is taken as perfectly ordered, and any mixing of its elements on one kind of site, as in a solid solution, would usually lower the conductivity, and greatly if their masses differ widely.", "An element's sites are numbered in the order in which the structure lists them.", "Wavevectors q are in the reciprocal axes of the conventional cell.", "The remaining notes are on the crystal's structure and ground state.", "The gap in r²SCAN+rVV10 is typically 20 to 30% too narrow, by our tests."], "caution": "Some of these results are doubtful; see the notes after them.", "values": {"conductivity_W_per_m_K": null}, "structure": {"cell": {"a": 9.24, "b": 10.614, "c": 9.349}, "sites": [["K", "4c", 0.1346, 0.25, 0.0827], ["K", "8d", 0.0564, 0.5443, 0.289], ["Nb", "4c", 0.2138, 0.25, 0.5139], ["S", "4c", 0.1916, 0.25, 0.7561], ["S", "4c", 0.4879, 0.25, 0.0852], ["S", "8d", 0.1661, 0.5726, 0.9479]], "relaxed_in": "r²SCAN+rVV10", "starting_structure": "a calculated one from the Materials Project"}, "ground_state": {"method": "r²SCAN+rVV10", "program": "dft", "energy_above_hull_meV_per_atom": 0, "magnetic_order": "none"}, "notes_on_the_results": {"notes": ["The conductivity isn't settled, since at 600 K the calculated widths of its phonons are on average 18.7% of their frequencies, counting none as over 100%, and we trust this perturbation theory only up to 8%. Without four-phonon scattering, whose calculated rates are unsure once they are so high, the mean width would be 9.6%. The fitted force constants give no imaginary phonon.", "The solution itself came to 0.31 W/(m K), as a mean over directions. That and the figures below may be far off, and count as no values. In our tests, crystals that were too anharmonic mostly came out at 0.4 to 0.9 times their measured conductivities, but CuI at 4 times. The force constants were fitted to the forces in 46 randomly displaced supercells, with Born charges found by perturbation theory with r²SCAN.", "By direction, the solution came to 0.32 W/(m K) along a, 0.33 along b and 0.27 along c.", "The heat capacity is 1.41 MJ/(m³ K). In displacements as large as classical thermal motion's, the cubic forces are 27% of the harmonic ones. The strongest bonds set that figure, which says little of a loosely held atom. Over all the modes, most of which carry little heat, the phonons' widths are on average 18.7% of their frequencies, and would be 9.6% without four-phonon scattering. Four-phonon collisions make 39% of the scattering of those that carry the heat.", "Half of the heat is carried by phonons below 32 cm⁻¹, and nine tenths below 125, in a spectrum that reaches 471 and whose widest gap runs from 199 to 430. Half is carried by free paths of over 1.2 nm, in modes that hold 0.90% of the heat capacity. Half is carried by phonons that are faster than 1.7 km/s, and half by those that live longer than 0.69 ps. These medians follow whichever modes still carry the heat, so more scattering can raise them.", "By frequency, in steps of 20 cm⁻¹ from zero, the shares of the heat are 25, 33, 14, 10, 4, 4, 3, 1, 1 and 1%, with 5% above 200. By branch, counted from the lowest at each wavevector, the first 6 carry 13, 26, 18, 3, 3 and 2%, and the other 90 together 34%.", "These are the 8 modes with the largest shares of the heat on this mesh of 175 wavevectors, each with its number of equivalent wavevectors, its frequency, speed and lifetime, and their joint share: branch 2 at q = (1/7, 0, 0), ×2, 10 cm⁻¹, 2.0 km/s, 16 ps, 6.8%; branch 2 at q = (0, 0, 1/5), ×2, 14 cm⁻¹, 1.9 km/s, 8.5 ps, 4.8%; branch 3 at q = (0, 0, 1/5), ×2, 25 cm⁻¹, 3.2 km/s, 2.2 ps, 3.9%; branch 3 at q = (1/7, 0, 1/5), ×4, 31 cm⁻¹, 3.3 km/s, 1.2 ps, 3.2%; branch 2 at q = (1/7, 0, 1/5), ×4, 19 cm⁻¹, 2.1 km/s, 2.4 ps, 2.8%; branch 3 at q = (0, 1/5, 0), ×2, 22 cm⁻¹, 3.3 km/s, 1.4 ps, 2.2%; branch 2 at q = (1/7, 1/5, 0), ×4, 16 cm⁻¹, 2.0 km/s, 2.1 ps, 1.8%; branch 1 at q = (1/7, 0, 0), ×2, 10 cm⁻¹, 1.9 km/s, 4.0 ps, 1.5%. The modes nearest Γ also stand for the longer waves that the mesh misses, so their shares, and those of the lowest frequencies, depend on the mesh. The four-phonon rates are sampled at random, so the lifetime and share of a mode that is scattered mostly that way can be far off.", "It would be 26% higher without four-phonon scattering, the same with one isotope of each element, and the same by relaxation times. Tunnelling between modes gives 78% of it, or 0.24 W/(m K), which is left out of the shares of the heat above. Our own correction for the longest sound waves, which phono3py's mesh samples poorly, gives 3% of the conductivity. In grains of 100 nm, whose walls scatter every phonon, it is 0.30 W/(m K), or 97% as much. That includes 0.24 W/(m K) of tunnelling, which was calculated again with the walls' scattering added to the modes' widths. Of the heat in those grains, tunnelling aside, half is carried below 34 cm⁻¹ and nine tenths below 128, and the lowest three branches carry 56%. With tunnelling, the conductivity within such a grain is 0.32 W/(m K) along a, 0.33 along b and 0.27 along c. Tunnelling isn't calculated again for the mean values without four-phonon scattering and with one isotope of each element, but is held at 0.24 W/(m K).", "By the fitted force constants, the lowest optical mode at Γ is 36 cm⁻¹, moving the atoms mostly along b, with 62% of its kinetic energy on K (50% on K1 and 12% on K2), 27% on S (26% on S3) and 11% on Nb; and the lowest mode of the waves that double the cell, at q = (1/2, 0, 1/2), is 25 cm⁻¹, moving the atoms mostly along b, with 46% of its kinetic energy on K (31% on K1 and 15% on K2), 38% on S (31% on S3) and 16% on Nb. Under 40 cm⁻¹ the fit can be off by tens of cm⁻¹, and can hide a weak instability. A mode can be low because its atoms are heavy, so these shares needn't show which atom is held most loosely.", "At 600 K its phonons are strongly damped. Heat then also shifts their frequencies, which is left out, and can change the value by a third or more.", "A separate calculation of its harmonic spectrum, by frozen waves, found no imaginary mode at its own wavevectors."]}, "run_times": {"this_property": ["Drawing of randomly displaced supercells: 2 s on 4 vCPUs (AMD EPYC).", "r²SCAN+rVV10 single point, 50 runs: from 17 s (128 atoms, 2 k-points) to 1.7 min (160 atoms, 2×2×2 k-mesh) on 16 vCPUs (AMD EPYC), summing to 28 min.", "r²SCAN DFPT permittivity and Born charges with their ground state (32 atoms, 3×3×3 k-mesh, further k-points of its own for the field's response): 38 s on 16 vCPUs (AMD EPYC).", "phono3py and FourPhonon, phonon Boltzmann transport with three-phonon scattering and randomly sampled four-phonon processes, after a fit of force constants to given forces (32 atoms, 175 three-phonon q-points): 5.1 min on 16 vCPUs (Intel Xeon).", "Together these used 8.9 vCPU-hours."]}}